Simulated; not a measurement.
{"formula": "Gd(NO3)(OH)2", "space_group": "P2_1", "property": "the band gap in LAK, TASK, mTASK or HLE17, semilocal stand-ins for a hybrid", "method": {"name": "a meta-GGA made for gaps, starting from the crystal as relaxed in r²SCAN+rVV10", "program": "VASP 6.6.1", "settings": {"functional": "LAK"}, "run_in": "LAK", "in_general": "Each meta-GGA is self-consistent on the ground state's structure and magnetic order, without spin–orbit coupling. Against measured gaps, our mean signed errors for s–p semiconductors and for insulators over 4.5 eV were: TASK +0.1 and −0.5 eV, mTASK +0.4 and +0.5, LAK −0.2 and −2.4, HLE17 −0.3 and −1.7, and r²SCAN −0.6 and −2.5. All were low for oxides with empty d shells, and TASK averaged −0.7 in oxides and fluorides. VASP gives the levels, and our own scripts find the band edges. Any check in GPAW calls Libxc through a wrapper of our own for LAK and HLE17, and makes some of its PAW files afresh.", "caveats": ["In an insulator, potentials of this kind put the f levels of Gd too near the Fermi level. So a real gap that involves them usually comes out too small, and is often missing where the shell holds electrons."]}, "notes": ["In an insulator, potentials of this kind put the f levels of Gd too near the Fermi level. So a real gap that involves them usually comes out too small, and is often missing where the shell holds electrons."], "values": {"band_gap_in_LAK_in_eV": 4.21, "excess_of_the_least_direct_gap_over_the_band_gap_in_LAK_in_eV": 0}, "structure": {"cell": {"a": 6.245, "b": 3.71, "c": 7.663, "beta": 97}, "sites": [["Gd", "2a", 0.2362, 0, 0.4059], ["N", "2a", 0.28, 0.3772, 0.0686], ["H", "2a", 0.0999, 0.9968, 0.7613], ["H", "2a", 0.3337, 0.4795, 0.6909], ["O", "2a", 0.0229, 0.0049, 0.6437], ["O", "2a", 0.1546, 0.115, 0.0773], ["O", "2a", 0.3138, 0.5116, 0.9296], ["O", "2a", 0.3742, 0.4974, 0.2146], ["O", "2a", 0.3766, 0.4942, 0.574]], "relaxed_in": "r²SCAN+rVV10", "starting_structure": "a measured one from the Crystallography Open Database"}, "notes_on_the_results": {"notes": ["Band gap in LAK, by VASP, on the structure and in the magnetic order that r²SCAN+rVV10 gave: 4.21 eV, direct. That is in the zone of the magnetic cell, which is twice as large as the crystal's primitive cell and folds its bands.", "Band gap in r²SCAN+rVV10 itself, by our DFT code in the ground state: 4.11 eV, direct.", "Moments within atomic spheres in LAK: Gd 6.93 μB (r²SCAN+rVV10 has 6.89)."]}, "run_times": {"this_calculation": ["VASP, LAK ground state and band-edge search, including its r²SCAN start (36 atoms, 36 k-points, spin-polarised): 91 min on 16 vCPUs (AMD EPYC)."]}}